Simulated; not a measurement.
{"formula": "PdTcO5", "space_group": "P1", "property": "magnetic ground state among collinear orders", "method": {"name": "r²SCAN+rVV10", "program": "dft", "known_error": "On insulators without a U in our tests, it told rightly whether a magnet has a net moment or is an antiferromagnet in 124 of 135, missed measured ordered moments by 0.4 μB on average, and gave an order to 9 of 22 that really have none. Its competing phases and elements may have used any of our builds. Put on one zero, their energies agreed within 0.13 meV per atom in nine of ten, but about one magnetic run in fifty ended in another state."}, "notes": ["The moments are spins alone, and a site's is that within a sphere whose radius is about 0.4 of its atom's shortest bond.", "A label such as Pd1 counts that element's sites, in the structure's order.", "Where the moments lie on non-metals, the gap in r²SCAN+rVV10 can be far narrower than a hybrid functional's."], "caution": "Some of these results are doubtful; see the notes after them.", "structure": {"cell": {"a": 6.484, "b": 6.537, "c": 6.728, "alpha": 80.78, "beta": 69.31, "gamma": 58.6}, "sites": [["Pd", "1a", 0, 0, 0], ["Pd", "1a", 0.0072, 0.4988, 0.9884], ["Tc", "1a", 0.3881, 0.795, 0.3136], ["Tc", "1a", 0.6299, 0.1897, 0.6703], ["O", "1a", 0.1758, 0.6643, 0.9745], ["O", "1a", 0.2576, 0.978, 0.1193], ["O", "1a", 0.2378, 0.9519, 0.5469], ["O", "1a", 0.3054, 0.282, 0.7466], ["O", "1a", 0.3574, 0.5506, 0.3422], ["O", "1a", 0.6768, 0.4255, 0.6204], ["O", "1a", 0.7097, 0.7149, 0.2309], ["O", "1a", 0.7836, 0.0119, 0.4488], ["O", "1a", 0.7434, 0.0242, 0.878], ["O", "1a", 0.8397, 0.3337, 0.9931]], "relaxed_in": "r²SCAN+rVV10", "starting_structure": "a calculated one from the Alexandria database"}, "values": {"magnetic_order": "ferrimagnetic", "kind_of_order_is_decided_in_this_method": true, "net_moment_μB_per_formula_unit": 0.0, "site_moments_μB": {"Pd1": -0.06, "Pd2": 0.07, "O1": 0.38, "O10": -0.38}, "list_of_orders": [{"order": "spins opposed in none of the O1–O10 pairs at 3.72 Å, all at 3.74 Å and all at 6.45 Å", "energy_meV_per_magnetic_atom": -0.1}, {"order": "spins opposed in none of the O1–O10 pairs at 3.72 Å, all at 3.74 Å and none at 6.45 Å", "energy_meV_per_magnetic_atom": -0.1}, {"order": "spins opposed in all of the O1–O10 pairs at 3.72 Å, all at 3.74 Å and none at 6.45 Å", "energy_meV_per_magnetic_atom": 0.0}, {"order": "the ground state's order (spins opposed in all of the O1–O10 pairs at 3.72 Å, all at 3.74 Å and all at 6.45 Å)", "energy_meV_per_magnetic_atom": 0}]}, "ground_state": {"method": "r²SCAN+rVV10", "program": "dft", "energy_above_hull_meV_per_atom": 104}, "notes_on_the_results": {"notes": ["By their coarse meshes of k-points, the list's energies can be several meV off.", "Its opposed O moments are equal, as in an antiferromagnet, and it counts as ferrimagnetic only because no symmetry relates their sites. Spins are opposed in all of the O1–O10 pairs at 3.72 Å and in all at 3.74 Å.", "No state is clearly lower than this one, of those found from 22 collinear starts. The list's distances and energies, per magnetic atom, are from rougher runs with fewer k-points, on the structure relaxed from parallel spins. With the two compared states relaxed and with the full k-points, the lowest of them lies 0.1 meV per magnetic atom below this state, which is too little to count. Some spins of a parallel start turned over by themselves, so there is no relaxed parallel state to compare with. The list leaves out further states, from +46 up. The atoms that count as magnetic here are 1/5 of the O."]}}